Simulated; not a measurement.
{"formula": "Bi2ZnRhO6", "space_group": "R3", "property": "magnetocrystalline anisotropy and orbital moments", "method": {"name": "r²SCAN with spin–orbit coupling, by second variation with a local stand-in for r²SCAN's exchange–correlation kernel in the spins' response", "program": "dft", "known_error": "On 20 ferromagnetic metals in our tests, given their measured structures and orders, it had the measured easy direction for 15 and the anisotropy constant within a factor of two for 10, but another order can reverse its sign."}, "notes": ["These values belong to the calculated collinear order, which may well not be the real one, and another order would have others.", "The finest k-mesh has 2,744 points, with 79 empty bands and a smearing of 0.1 eV.", "An element's sites are numbered as they come in the structure.", "The remaining notes are on the crystal's structure and ground state.", "Without a U, r²SCAN can turn an insulating oxide or halide with moments into a metal.", "The magnetic orders were compared without spin–orbit coupling, which is strong on Rh, and can change which is lowest.", "r²SCAN can give a metal moments that are too large, or that the real one lacks, and can choose the wrong order."], "caution": "The crystal's structure or ground state is in some doubt; see the notes after the results.", "structure": {"cell": {"a": 5.618, "c": 13.812}, "sites": [["Bi", "3a", 0, 0, 0], ["Bi", "3a", 0, 0, 0.4934], ["Zn", "3a", 0, 0, 0.226], ["Rh", "3a", 0, 0, 0.7124], ["O", "9b", 0.0892, 0.3468, 0.7846], ["O", "9b", 0.0943, 0.7313, 0.2872]], "relaxed_in": "r²SCAN", "starting_structure": "a calculated one from the Alexandria database"}, "values": {"anisotropy_constant_MJ_per_m3": null}, "ground_state": {"method": "r²SCAN", "program": "dft", "energy_above_hull_meV_per_atom": 69, "magnetic_order": "ferromagnetic"}, "notes_on_the_results": {"notes": ["None of the figures below is given as a value, since it is an oxide or a halide that comes out as a metal, which is often false and then spoils the anisotropy.", "Spin–orbit coupling is added to the collinear state by second variation. In r²SCAN the spin moments within atomic spheres are Rh 0.36, O1 0.09, O2 0.07 μB. The net spin moment gives μ₀M = 0.09 T.", "The spins come out lying in the plane at right angles to c. Along c they cost 0.120 meV per magnetic atom more, so K = −0.153 MJ/m³, to within about 0.031 from the k-points and their smearing.", "Orbital moments within atomic spheres, in second variation, with the spins along c and then along a, and positive where parallel to the atom's spin: Bi1 0.003 and −0.001; Rh 0.055 and 0.045; O1 0.005 and 0.005; O2 0.003 and 0.002 μB.", "The remaining notes are on the crystal's structure and ground state.", "The Rh ions lie on a symmetry axis and, by a rough count from the net moment, may have their d level partly filled. Uniform strains that split it led to no clearly lower state, but no run started from a Jahn–Teller distortion that alternates from ion to ion. So r²SCAN could have missed a gap that needs such a distortion, or an order of the orbitals or charges.", "Spin–orbit coupling takes the ground state's density of states at the Fermi level from 0.23 to 0.32 per eV per atom."]}, "run_times": {"this_property": ["r²SCAN single point with force-theorem magnetic anisotropy, 2 runs (10 atoms, 7×7×7 k-mesh, spin-polarised): 47 s and 2.6 min (14×14×14 k-mesh for the non-self-consistent bands) on 16 vCPUs (AMD EPYC).", "pymatgen, Ewald sums of magnetic dipoles: 1 s on 4 vCPUs (Intel Xeon).", "Together these used 54 vCPU-minutes."]}}